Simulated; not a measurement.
{"formula": "CaHf4N6", "space_group": "Cmcm", "property": "band gap under pressure", "method": {"name": "r²SCAN, from cells of slightly less and more volume with the shape and atoms relaxed, at 0 K", "program": "dft", "known_error": "In our tests of r²SCAN on nine mostly stiff crystals without moments, the gap's dE/d ln V was on average 1.0 eV from the measured one and its dE/dP 7 meV per GPa, though a soft crystal's error per GPa can be many times that."}, "notes": ["The slopes leave out spin–orbit coupling, which can change them."], "structure": {"cell": {"a": 3.177, "b": 10.59, "c": 16.545}, "sites": [["Ca", "4c", 0, 0.1526, 0.25], ["Hf", "8f", 0, 0.103, 0.641], ["Hf", "8f", 0, 0.3683, 0.5484], ["N", "4a", 0, 0, 0], ["N", "4c", 0, 0.8158, 0.25], ["N", "8f", 0, 0.2659, 0.0791], ["N", "8f", 0, 0.4727, 0.6539]], "relaxed_in": "r²SCAN", "starting_structure": "a calculated one from the Alexandria database"}, "values": {"gap_slope_with_pressure_meV_per_GPa": -13.8, "gap_slope_with_log_volume_eV": 2.66, "least_direct_gap_slope_with_log_volume_eV": 2.66, "hydrostatic_bulk_modulus_GPa": 193}, "ground_state": {"method": "r²SCAN", "program": "dft", "energy_above_hull_meV_per_atom": 0, "band_gap_eV": 1.03, "band_gap_with_spin_orbit_eV": 1.03, "magnetic_order": "none"}, "notes_on_the_results": {"notes": ["With 2% less and more volume (steps of 0.02 in ln V), and the shape and atoms relaxed, the pressure changes by +4.03 and −3.71 GPa, which is a bulk modulus of 193 GPa. Each 1% of volume changes a by 0.27%, b by 0.26% and c by 0.47%.", "The r²SCAN gap changes by −51 meV when squeezed and by +56 meV when stretched, so dE/d ln V is 2.66 eV and dE/dP is −13.8 meV per GPa.", "The gap stays direct, so the least direct gap has nearly the same slope.", "The remaining notes are on the crystal's structure and ground state.", "At its size, the gap in r²SCAN is typically 20 to 40% too narrow, by our tests, and can be under half the real one."]}, "run_times": {"this_property": ["r²SCAN relaxation in a fixed cell, 6 runs (22 atoms, 160 k-points): from 21 s (2 steps) to 41 s (5 steps) on 16 vCPUs (AMD EPYC), summing to 3.0 min.", "r²SCAN single point with band energies (22 atoms, 80 k-points, bands at 28 k-points): 11 s on 16 vCPUs (AMD EPYC).", "r²SCAN single point with band energies, 2 runs (22 atoms, 40 k-points, bands at 28 k-points): 26 to 29 s each on 4 vCPUs (AMD EPYC).", "Together these used 54 vCPU-minutes."]}}